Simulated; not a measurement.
{"formula": "Rb2NaAlF6", "space_group": "Fm-3m", "property": "lattice thermal conductivity", "of": {"temperature_K": 300}, "method": {"name": "the phonons' Boltzmann equation with three-phonon, four-phonon and isotope scattering, and wave-like tunnelling between branches, on forces from r²SCAN", "program": "The DFT code, phono3py 4.13 and FourPhonon 1.3, with our own scripts for the force constants", "known_error": "In our test of r²SCAN near 300 K on 44 crystals that are bonded in three dimensions, it lay typically 13% above single crystals' measured values and 50% above polycrystals', and one in ten was off by a factor of 2."}, "notes": ["The crystal is taken as perfectly ordered, and any mixing of its elements on one kind of site, as in a solid solution, would usually lower the conductivity, and greatly if their masses differ widely.", "The conductivity is a mean over directions, for the perfect lattice as it is at 0 K, whether or not that survives to this temperature.", "The force constants were fitted to the forces in 52 randomly displaced supercells, with Born charges found by perturbation theory with r²SCAN.", "The strongest bonds set the cubic forces' share, which says little of a loosely held atom.", "The carriers' medians are weighted by the heat that each mode carries, and that of the free path needn't be the product of the other two. These medians follow whichever modes still carry the heat, so more scattering can raise them.", "Branches are counted from the lowest at each wavevector.", "The phonons' mesh has 729 wavevectors, and a listed mode's share of the heat is that of all its equivalent wavevectors together. The modes nearest Γ also stand for the longer waves that the mesh misses, so their shares, and those of the lowest frequencies, depend on the mesh. The four-phonon rates are sampled at random, so the lifetime and share of a mode that is scattered mostly that way can be far off.", "Tunnelling between branches is in the conductivity, and is left out of the shares of the heat and of the medians.", "Wavevectors q are in the reciprocal axes of the conventional cell.", "The remaining notes are on the crystal's structure and ground state.", "The gap of a halide in r²SCAN is typically 25 to 35% too narrow, by our tests."], "values": {"conductivity_W_per_m_K": 2.9, "isotopically_pure_conductivity_W_per_m_K": 2.9, "conductivity_in_100_nm_grains_W_per_m_K": 2.3, "frequency_below_which_heat_is_carried_in_100_nm_grains_cm-1": {"50%": 65, "90%": 154}, "percent_of_heat_by_the_lowest_three_branches_in_100_nm_grains": 82, "lattice_thermal_diffusivity_mm2_per_s": 1.2, "isochoric_heat_capacity_MJ_per_m3_K": 2.51, "heat_carriers": {"median_free_path_nm": 22, "median_speed_km_per_s": 2.5, "median_lifetime_ps": 8.1, "percent_of_heat_capacity_that_carries_half_the_heat": 1.3}, "frequency_below_which_heat_is_carried_cm-1": {"50%": 60, "90%": 131}, "percent_of_heat_by_frequency_cm-1": {"0 to 50": 35, "50 to 100": 52, "100 to 150": 4, "150 to 200": 1, "200 to 250": 1, "250 to 300": 0, "300 to 350": 1, "over 350": 4}, "percent_of_heat_by_branch": {"1": 26, "2": 29, "3": 32, "4": 1, "5": 1, "6": 2, "7 to 30": 11}, "modes_that_carry_the_most_heat": [{"branch": 3, "at": "q = (1/9, 1/9, 1/9)", "equivalent_wavevectors": 8, "frequency_cm-1": 37, "speed_km_per_s": 4.7, "lifetime_ps": 17, "percent_of_heat": 7.8}, {"branch": 3, "at": "q = (1/3, 1/9, 1/9)", "equivalent_wavevectors": 24, "frequency_cm-1": 66, "speed_km_per_s": 3.9, "lifetime_ps": 8.3, "percent_of_heat": 5.7}, {"branch": 3, "at": "q = (2/9, 2/9, 0)", "equivalent_wavevectors": 12, "frequency_cm-1": 58, "speed_km_per_s": 4.1, "lifetime_ps": 8.7, "percent_of_heat": 3.7}, {"branch": 1, "at": "q = (1/9, 1/9, 1/9)", "equivalent_wavevectors": 8, "frequency_cm-1": 21, "speed_km_per_s": 2.6, "lifetime_ps": 25, "percent_of_heat": 3.6}, {"branch": 2, "at": "q = (1/9, 1/9, 1/9)", "equivalent_wavevectors": 8, "frequency_cm-1": 21, "speed_km_per_s": 2.6, "lifetime_ps": 25, "percent_of_heat": 3.6}, {"branch": 3, "at": "q = (4/9, 2/9, 0)", "equivalent_wavevectors": 24, "frequency_cm-1": 84, "speed_km_per_s": 2.9, "lifetime_ps": 9.2, "percent_of_heat": 3.2}, {"branch": 2, "at": "q = (1/3, 1/9, 1/9)", "equivalent_wavevectors": 24, "frequency_cm-1": 41, "speed_km_per_s": 2.5, "lifetime_ps": 11, "percent_of_heat": 3.2}, {"branch": 3, "at": "q = (2/9, 0, 0)", "equivalent_wavevectors": 6, "frequency_cm-1": 41, "speed_km_per_s": 4.3, "lifetime_ps": 10, "percent_of_heat": 2.9}], "heat_capacity_weighted_anharmonic_linewidth_percent_of_frequency": 4.0, "cubic_forces_at_classical_thermal_displacements_percent_of_harmonic": 19, "four_phonon_percent_of_heat_carrying_phonons_scattering": 17, "tunnelling_percent_of_conductivity": 6}, "structure": {"cell": {"a": 8.271}, "sites": [["Rb", "8c", 0.25, 0.25, 0.25], ["Na", "4a", 0, 0, 0], ["Al", "4b", 0.5, 0.5, 0.5], ["F", "24e", 0.2794, 0, 0]], "relaxed_in": "r²SCAN", "starting_structure": "a calculated one from the Materials Project"}, "ground_state": {"method": "r²SCAN", "program": "dft", "energy_above_hull_meV_per_atom": 0, "magnetic_order": "none"}, "notes_on_the_results": {"notes": ["The conductivity would be 24% higher without four-phonon scattering, and 1% lower in the relaxation-time approximation.", "Our own correction for the longest sound waves, which phono3py's mesh samples poorly, gives 12% of the conductivity.", "The grains' walls are taken to scatter every phonon. The conductivity in grains includes 0.18 W/(m K) of tunnelling, which was calculated again with the walls' scattering added to the modes' widths.", "Tunnelling isn't calculated again for the mean values without four-phonon scattering and with one isotope of each element, but is held at 0.18 W/(m K).", "By the fitted force constants, the lowest optical mode at Γ is 103 cm⁻¹, with 100% of its kinetic energy on Rb; and the lowest mode of the waves that double the cell, at L, is 72 cm⁻¹, moving the atoms mostly across the wavevector, with 69% of its kinetic energy on Rb and 24% on F. A mode can be low because its atoms are heavy, so these shares needn't show which atom is held most loosely.", "A separate calculation of its harmonic spectrum, by frozen waves, found no imaginary mode at its own wavevectors."]}, "run_times": {"this_property": ["Drawing of randomly displaced supercells: 1 s on 4 vCPUs (AMD EPYC).", "r²SCAN single point, 45 runs: from 7 s (30 atoms, 12 k-points) to 99 s (50 atoms, 9 k-points) on 4 vCPUs, summing to 17 min.", "r²SCAN single point, 11 runs (50 atoms): from 6 s to 12 s (both of those: 9 k-points) on 16 vCPUs, summing to 1.8 min.", "r²SCAN DFPT permittivity and Born charges with their ground state (10 atoms, 4×4×4 k-mesh, further k-points of its own for the field's response): 7 s on 4 vCPUs (AMD EPYC 9R45).", "phono3py and FourPhonon, phonon Boltzmann transport with three-phonon scattering and randomly sampled four-phonon processes, after a fit of force constants to given forces (10 atoms, 729 three-phonon q-points): 51 s on 16 vCPUs (AMD EPYC).", "Together these used 1.9 vCPU-hours."]}}